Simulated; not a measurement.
{"formula": "Ac2CoFeO6", "space_group": "P4/mmm", "property": "Bader charges", "method": {"name": "r²SCAN+U (U = 2.3 eV on Co and 2.5 eV on Fe), with Bader's analysis of the density", "program": "our DFT code", "known_error": "In our tests on over 100 crystals, our DFT code's and VASP's mean charges of an element differed by 0.01 e in the median, and by about 0.3 e at most, in perchlorates, where our DFT code's match a calculation with all the electrons."}, "notes": ["Sites are numbered by element in the order of the structure's list, and are given only where an element's atoms differ by 0.05 e or more.", "A Bader charge is not an oxidation state: in a salt it's usually smaller, and in an alloy it also counts how the atoms share the space.", "Our own script averages the atoms' charges, and gives any maximum of the density on a bond between two like atoms of a non-metal or metalloid to those atoms.", "The values leave out spin–orbit coupling.", "The remaining notes are on the crystal's structure and ground state.", "In our tests on oxides, the gap in r²SCAN with a U missed measured ones by 0.5 eV on average, and was about as often too wide as too narrow.", "r²SCAN+U can choose the wrong magnetic order, or give one to a crystal that really has none."], "values": {"mean_charges_e": {"Co": 1.53, "Fe": 1.9, "Ac": 2.28, "O": -1.33}, "charges_of_unlike_sites_e": {"O1": -1.3, "O2": -1.38, "O3": -1.33}, "mean_basin_volumes_Å3": {"Co": 7.1, "Fe": 7.0, "Ac": 19.5, "O": 11.3}}, "structure": {"cell": {"a": 5.541, "c": 3.939}, "sites": [["Co", "1a", 0, 0, 0], ["Fe", "1c", 0.5, 0.5, 0], ["Ac", "2e", 0, 0.5, 0.5], ["O", "1b", 0, 0, 0.5], ["O", "1d", 0.5, 0.5, 0.5], ["O", "4j", 0.2457, 0.2457, 0]], "relaxed_in": "r²SCAN+U (U = 2.3 eV on Co and 2.5 eV on Fe)", "starting_structure": "a calculated one from the Alexandria database"}, "ground_state": {"method": "r²SCAN+U", "program": "our DFT code", "energy_above_hull_meV_per_atom": 8, "magnetic_order": "antiferromagnetic"}, "notes_on_the_results": {"notes": ["The remaining notes are on the crystal's structure and ground state.", "The crystal lies 8 meV per atom above another structure of this formula, one from our own calculations in space group C2/m."]}, "run_times": {"this_property": ["Our DFT code, r²SCAN+U single point with Bader charges (20 atoms, 150 k-points, spin-polarised): 58 s on 16 vCPUs (Intel Xeon)."]}}